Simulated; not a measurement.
{"series": "Rh adatoms on metals' bcc (211) faces", "what_changes": "the substrate's metal", "about": "These values are gathered from the members' own records, and the series may have further members that aren't given here. A pair of members is compared in the methods that have both. The methods disagree on it if two put it in opposite orders, each by more than any stated margin, and it's otherwise too close to tell if one is within that margin. Signs are counted likewise. A percentage is null where the mean size is within the margin. Agreement between methods doesn't show that they're right.", "quantities": [{"quantity": "barrier for hopping, in the easiest direction, in eV", "methods_and_checks": ["Plane-wave PAW in the DFT code. Sites and paths were searched on a learned potential that was corrected to each member's first method, and were converged in every semilocal one, while any hybrid's values are single points. A barrier for hopping is the highest saddle on the lowest route that was found from the adatom's lowest site to a copy of it, less that site's energy. On flat faces, mostly of metals, r²SCAN+rVV10's barriers have a median error of 26% against 87 measurements, which misses our mark of 20%."], "members": [{"member": "Mo(211)", "note": "Its own record lists a doubt.", "r²SCAN+rVV10": 0.469, "PBEsol": 0.447, "RPBE": 0.388}, {"member": "W(211)", "note": "Its own record lists a doubt.", "PBEsol": 0.525, "r²SCAN+rVV10": 0.54, "RPBE": 0.46}], "agreement": {"margin": 0.02, "all methods": {"on_each_member's_sign": {"agree": 2, "disagree": 0}, "on_each_pair's_order": {"agree": 1, "disagree": 0}}, "PBEsol against r²SCAN+rVV10": {"on_each_member's_sign": {"agree": 2, "disagree": 0}, "on_each_pair's_order": {"agree": 1, "disagree": 0}, "mean_difference": -0.0185, "mean_absolute_difference_as_percent_of_the_mean_size": 3.7, "mean_absolute_difference_in_changes_between_members_as_percent_of_their_mean_size": 9.9}, "RPBE against r²SCAN+rVV10": {"on_each_member's_sign": {"agree": 2, "disagree": 0}, "on_each_pair's_order": {"agree": 1, "disagree": 0}, "mean_difference": -0.0805, "mean_absolute_difference_as_percent_of_the_mean_size": 16.0, "mean_absolute_difference_in_changes_between_members_as_percent_of_their_mean_size": 1.4}}}, {"quantity": "barrier for hopping, in any other direction, in eV", "methods_and_checks": ["Plane-wave PAW in the DFT code. Sites and paths were searched on a learned potential that was corrected to each member's first method, and were converged in every semilocal one, while any hybrid's values are single points. A barrier for hopping is the highest saddle on the lowest route that was found from the adatom's lowest site to a copy of it, less that site's energy. On flat faces, mostly of metals, r²SCAN+rVV10's barriers have a median error of 26% against 87 measurements, which misses our mark of 20%."], "members": [{"member": "Mo(211)", "note": "Its own record lists a doubt.", "r²SCAN+rVV10": 1.612, "PBEsol": 1.661, "RPBE": 1.353}, {"member": "W(211)", "note": "Its own record lists a doubt.", "PBEsol": 1.591, "r²SCAN+rVV10": 1.515, "RPBE": 1.249}], "agreement": {"margin": 0.02, "all methods": {"on_each_member's_sign": {"agree": 2, "disagree": 0}, "on_each_pair's_order": {"agree": 1, "disagree": 0}}, "PBEsol against r²SCAN+rVV10": {"on_each_member's_sign": {"agree": 2, "disagree": 0}, "on_each_pair's_order": {"agree": 1, "disagree": 0}, "mean_difference": 0.0625, "mean_absolute_difference_as_percent_of_the_mean_size": 4.0, "mean_absolute_difference_in_changes_between_members_as_percent_of_their_mean_size": 27.8}, "RPBE against r²SCAN+rVV10": {"on_each_member's_sign": {"agree": 2, "disagree": 0}, "on_each_pair's_order": {"agree": 1, "disagree": 0}, "mean_difference": -0.262, "mean_absolute_difference_as_percent_of_the_mean_size": 16.8, "mean_absolute_difference_in_changes_between_members_as_percent_of_their_mean_size": 7.2}}}, {"quantity": "barrier for exchange with a surface atom, in eV", "methods_and_checks": ["Plane-wave PAW in the DFT code. Sites and paths were searched on a learned potential that was corrected to each member's first method, and were converged in every semilocal one, while any hybrid's values are single points. In an exchange the adatom takes a surface atom's place, and that atom becomes the adatom. On flat faces, mostly of metals, r²SCAN+rVV10's barriers have a median error of 26% against 87 measurements, which misses our mark of 20%."], "members": [{"member": "Mo(211)", "note": "Its own record lists a doubt.", "r²SCAN+rVV10": 1.529, "PBEsol": 1.471, "RPBE": 1.408}, {"member": "W(211)", "note": "Its own record lists a doubt.", "PBEsol": 1.937, "r²SCAN+rVV10": 2.036, "RPBE": 1.861}], "agreement": {"margin": 0.02, "all methods": {"on_each_member's_sign": {"agree": 2, "disagree": 0}, "on_each_pair's_order": {"agree": 1, "disagree": 0}}, "PBEsol against r²SCAN+rVV10": {"on_each_member's_sign": {"agree": 2, "disagree": 0}, "on_each_pair's_order": {"agree": 1, "disagree": 0}, "mean_difference": -0.0785, "mean_absolute_difference_as_percent_of_the_mean_size": 4.4, "mean_absolute_difference_in_changes_between_members_as_percent_of_their_mean_size": 8.1}, "RPBE against r²SCAN+rVV10": {"on_each_member's_sign": {"agree": 2, "disagree": 0}, "on_each_pair's_order": {"agree": 1, "disagree": 0}, "mean_difference": -0.148, "mean_absolute_difference_as_percent_of_the_mean_size": 8.3, "mean_absolute_difference_in_changes_between_members_as_percent_of_their_mean_size": 10.7}}}, {"quantity": "adsorption energy, in eV", "methods_and_checks": ["Plane-wave PAW in the DFT code. Sites and paths were searched on a learned potential that was corrected to each member's first method, and were converged in every semilocal one, while any hybrid's values are single points. An adsorption energy is from the clean slab and the free atom, and is negative where the atom binds. Against 26 measured adsorption energies of metal atoms, nearly all on metals, r²SCAN+rVV10's median error is 26% (0.53 eV; always guessing the measured median gives 15%), and it binds too strongly in 21. That misses our mark of 10%."], "members": [{"member": "Mo(211)", "note": "Its own record lists a doubt.", "r²SCAN+rVV10": -6.163, "PBEsol": -7.036, "RPBE": -5.562}, {"member": "W(211)", "note": "Its own record lists a doubt.", "PBEsol": -7.305, "r²SCAN+rVV10": -6.454, "RPBE": -5.818}], "agreement": {"margin": 0.02, "all methods": {"on_each_member's_sign": {"agree": 2, "disagree": 0}, "on_each_pair's_order": {"agree": 1, "disagree": 0}}, "PBEsol against r²SCAN+rVV10": {"on_each_member's_sign": {"agree": 2, "disagree": 0}, "on_each_pair's_order": {"agree": 1, "disagree": 0}, "mean_difference": -0.862, "mean_absolute_difference_as_percent_of_the_mean_size": 13.7, "mean_absolute_difference_in_changes_between_members_as_percent_of_their_mean_size": 7.6}, "RPBE against r²SCAN+rVV10": {"on_each_member's_sign": {"agree": 2, "disagree": 0}, "on_each_pair's_order": {"agree": 1, "disagree": 0}, "mean_difference": 0.619, "mean_absolute_difference_as_percent_of_the_mean_size": 9.8, "mean_absolute_difference_in_changes_between_members_as_percent_of_their_mean_size": 12.0}}}]}